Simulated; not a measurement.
{"formula": "Ti6Sn2Sb", "space_group": "P-62m", "property": "orbital make-up of the electronic states", "method": {"name": "r²SCAN, with Löwdin's projections of the states", "program": "our DFT code", "known_error": "In our tests on 61 crystals, our DFT code and VASP agreed within 0.05 eV on a centre and 1 point on a share nine times in ten, but another choice of orbitals often changes a share by 10 to 60% of itself, and typically moves a centre by 0.1 eV, or by 0.3 for an early metal's d and 0.7 for a metal's p."}, "notes": ["Our DFT code projects the states on free atoms' orbitals, made orthogonal by Löwdin's method, and our own script averages over energy, so counts and shares are approximate.", "A shell's centre is the mean energy of the middle 80% of its filled states, over all its element's atoms, and its marks are the means around their 10% and 90% points. Its count includes its share of the bonds, so a formally empty shell has one too.", "Energies are from the Fermi level, and states are counted down to −17 eV. A shell may have gaps between its marks, so its centre is a mean and needn't be a level. Weight in a distant band can pull a mark far out, and the centre too.", "Densities of states are of both spins, and are converged to about 5%, except beside narrow peaks and in dips. Those at the Fermi level are averaged over about 0.1 eV, so beside a steep edge they take in its tail.", "The rest of the states lies in shells that aren't named, such as most elements' outer s, or in no orbital, as between the atoms. Most metals' empty p shells aren't projected on, so their neighbours' counts and shares take in part of that weight.", "These states are calculated without spin–orbit coupling, which would split Sb 5p and Sn 5p."], "structure": {"cell": {"a": 7.312, "c": 3.69}, "sites": [["Ti", "3f", 0.2623, 0, 0], ["Ti", "3g", 0.6016, 0, 0.5], ["Sn", "2c", "1/3", "2/3", 0], ["Sb", "1b", 0, 0, 0.5]], "relaxed_in": "r²SCAN", "starting_structure": "a calculated one from the Alexandria database"}, "values": {"filled_shells": {"Ti 3d": {"electrons_per_atom": 3.0, "centre_eV": -1.39, "lower_mark_eV": -4.1, "upper_mark_eV": -0.4}, "Sn 5s": {"electrons_per_atom": 1.4, "centre_eV": -8.15, "lower_mark_eV": -9.1, "upper_mark_eV": -5.7}, "Sn 5p": {"electrons_per_atom": 3.2, "centre_eV": -2.91, "lower_mark_eV": -4.8, "upper_mark_eV": -1.5}, "Sb 5s": {"electrons_per_atom": 1.5, "centre_eV": -10.76, "lower_mark_eV": -11.4, "upper_mark_eV": -8.4}, "Sb 5p": {"electrons_per_atom": 3.8, "centre_eV": -4.06, "lower_mark_eV": -5.3, "upper_mark_eV": -2.5}}, "states_at_the_fermi_level_per_eV_per_atom": 0.47, "mean_states_per_eV_per_atom_in_ranges_from_the_fermi_level": {"−1.5 to 0 eV": 1.02, "−0.3 to 0 eV": 0.54, "0 to 0.3 eV": 0.71, "0 to 1.5 eV": 1.05}, "shares_at_the_fermi_level_percent": {"Ti 3d": 91, "Sn 5p": 4, "the rest": 4}, "states_at_the_fermi_level_per_eV_per_atom_of_its_element": {"Ti 3d": 0.64, "Sn 5s": 0.002, "Sn 5p": 0.086, "Sb 5s": 0.005, "Sb 5p": 0.014}}, "ground_state": {"method": "r²SCAN", "program": "our DFT code", "energy_above_hull_meV_per_atom": 66, "magnetic_order": "none"}, "notes_on_the_results": {"notes": ["Within 1.5 eV of the Fermi level the density of states, per eV and atom and averaged over about 0.1 eV, is highest (1.98) at −1.05 eV. It stays above half of that from −1.23 to −0.58 eV. Within 1.5 eV of the Fermi level it is lowest (0.35) at the lower end of that range."]}, "run_times": {"this_property": ["Our DFT code, r²SCAN single point with density of states (9 atoms, 360 k-points, 2,178-point k-mesh for the density of states): 23 s on 16 vCPUs (AMD EPYC)."]}}